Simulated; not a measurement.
{"formula": "Ba2Mn(OH)6", "space_group": "P2_1/c", "property": "Raman spectrum", "method": {"name": "harmonic modes at Γ, from force constants by displacements in r²SCAN+U, and Raman tensors by perturbation theory in PBEsol, with Placzek's formula for a powder's areas at 532 nm and 300 K, off resonance", "program": "The DFT code, with our own scripts for the modes, their symmetries and their areas", "known_error": "In our tests on 11 magnets with a gap, ten of them with a U, half of 62 measured Raman lines were met within 1.2%, and nine in ten within 3.8%."}, "notes": ["Strongest means of largest area. Widths aren't calculated, and a narrow line may stand taller.", "At third order the DFT code takes a magnet only in a GGA without a U, whose gap is usually far too narrow, and the response may then be several times too large. So the lines' areas, the permittivity and any longitudinal frequency are unsettled, and nothing that rests on them counts as a value.", "Only a few kinds of bond are examined in naming a mode's motion, so it may also stretch others.", "Scattering by magnons is left out.", "The remaining notes are on the crystal's structure and ground state.", "In our tests on oxides of divalent Mn or Ni, the gap in r²SCAN with a U was mostly too narrow, by up to 1.8 eV.", "r²SCAN+U can choose the wrong magnetic order, or give one to a crystal that really has none."], "caution": "Some of these results are doubtful; see the notes after them.", "values": {"lines_allowed_by_symmetry": 42, "strongest_line_cm-1": null, "strongest_line_percent_of_area": null, "strongest_line_efficiency_1e-9_per_cm_per_sr": null, "total_efficiency_1e-9_per_cm_per_sr": null, "lines": [{"frequency_cm-1": 65, "symmetry": "Ag", "area_percent_of_strongest": null, "kinetic_energy_and_motion": "Ba 92%"}, {"frequency_cm-1": 73, "symmetry": "Bg", "area_percent_of_strongest": null, "kinetic_energy_and_motion": "Ba 93%"}, {"frequency_cm-1": 88, "symmetry": "Ag", "area_percent_of_strongest": null, "kinetic_energy_and_motion": "Ba 95%"}, {"frequency_cm-1": 96, "symmetry": "Ag", "area_percent_of_strongest": null, "kinetic_energy_and_motion": "Ba 96%"}, {"frequency_cm-1": 97, "symmetry": "Bg", "area_percent_of_strongest": null, "kinetic_energy_and_motion": "Ba 95%"}, {"frequency_cm-1": 112, "symmetry": "Bg", "area_percent_of_strongest": null, "kinetic_energy_and_motion": "Ba 89%"}, {"frequency_cm-1": 155, "symmetry": "Ag", "area_percent_of_strongest": null, "kinetic_energy_and_motion": "O 97%; shifts OH groups"}, {"frequency_cm-1": 164, "symmetry": "Bg", "area_percent_of_strongest": null, "kinetic_energy_and_motion": "O 98%; shifts OH groups"}, {"frequency_cm-1": 165, "symmetry": "Ag", "area_percent_of_strongest": null, "kinetic_energy_and_motion": "O 96%; shifts OH groups"}, {"frequency_cm-1": 177, "symmetry": "Bg", "area_percent_of_strongest": null, "kinetic_energy_and_motion": "O 95%; shifts OH groups"}, {"frequency_cm-1": 180, "symmetry": "Bg", "area_percent_of_strongest": null, "kinetic_energy_and_motion": "O 98%; shifts OH groups"}, {"frequency_cm-1": 198, "symmetry": "Ag", "area_percent_of_strongest": null, "kinetic_energy_and_motion": "O 94%; shifts OH groups"}, {"frequency_cm-1": 210, "symmetry": "Bg", "area_percent_of_strongest": null, "kinetic_energy_and_motion": "O 87%; shifts OH groups"}, {"frequency_cm-1": 216, "symmetry": "Ag", "area_percent_of_strongest": null, "kinetic_energy_and_motion": "O 90%; shifts OH groups"}, {"frequency_cm-1": 225, "symmetry": "Ag", "area_percent_of_strongest": null, "kinetic_energy_and_motion": "O 92%; shifts OH groups"}, {"frequency_cm-1": 228, "symmetry": "Ag", "area_percent_of_strongest": null, "kinetic_energy_and_motion": "O 97%; shifts OH groups"}, {"frequency_cm-1": 246, "symmetry": "Bg", "area_percent_of_strongest": null, "kinetic_energy_and_motion": "O 94%; shifts OH groups"}, {"frequency_cm-1": 267, "symmetry": "Ag", "area_percent_of_strongest": null, "kinetic_energy_and_motion": "O 93%; shifts OH groups"}, {"frequency_cm-1": 280, "symmetry": "Bg", "area_percent_of_strongest": null, "kinetic_energy_and_motion": "O 91%; shifts OH groups"}, {"frequency_cm-1": 285, "symmetry": "Ag", "area_percent_of_strongest": null, "kinetic_energy_and_motion": "O 92%; shifts OH groups"}, {"frequency_cm-1": 308, "symmetry": "Bg", "area_percent_of_strongest": null, "kinetic_energy_and_motion": "O 91%; shifts OH groups"}, {"frequency_cm-1": 326, "symmetry": "Bg", "area_percent_of_strongest": null, "kinetic_energy_and_motion": "O 91%; shifts OH groups"}, {"frequency_cm-1": 386, "symmetry": "Bg", "area_percent_of_strongest": null, "kinetic_energy_and_motion": "O 95%; shifts OH groups"}, {"frequency_cm-1": 393, "symmetry": "Ag", "area_percent_of_strongest": null, "kinetic_energy_and_motion": "O 97%; shifts OH groups"}, {"frequency_cm-1": 570, "symmetry": "Ag", "area_percent_of_strongest": null, "kinetic_energy_and_motion": "H 98%; turns OH groups"}, {"frequency_cm-1": 584, "symmetry": "Bg", "area_percent_of_strongest": null, "kinetic_energy_and_motion": "H 97%; turns OH groups"}, {"frequency_cm-1": 608, "symmetry": "Bg", "area_percent_of_strongest": null, "kinetic_energy_and_motion": "H 96%; turns OH groups"}, {"frequency_cm-1": 630, "symmetry": "Ag", "area_percent_of_strongest": null, "kinetic_energy_and_motion": "H 96%; turns OH groups"}, {"frequency_cm-1": 646, "symmetry": "Ag", "area_percent_of_strongest": null, "kinetic_energy_and_motion": "H 93%; turns OH groups"}, {"frequency_cm-1": 655, "symmetry": "Bg", "area_percent_of_strongest": null, "kinetic_energy_and_motion": "H 92%; turns OH groups"}, {"frequency_cm-1": 733, "symmetry": "Ag", "area_percent_of_strongest": null, "kinetic_energy_and_motion": "H 96%; turns OH groups"}, {"frequency_cm-1": 742, "symmetry": "Bg", "area_percent_of_strongest": null, "kinetic_energy_and_motion": "H 96%; turns OH groups"}, {"frequency_cm-1": 836, "symmetry": "Bg", "area_percent_of_strongest": null, "kinetic_energy_and_motion": "H 98%; turns OH groups"}, {"frequency_cm-1": 839, "symmetry": "Ag", "area_percent_of_strongest": null, "kinetic_energy_and_motion": "H 97%; turns OH groups"}, {"frequency_cm-1": 897, "symmetry": "Ag", "area_percent_of_strongest": null, "kinetic_energy_and_motion": "H 98%; turns OH groups"}, {"frequency_cm-1": 906, "symmetry": "Bg", "area_percent_of_strongest": null, "kinetic_energy_and_motion": "H 97%; turns OH groups"}, {"frequency_cm-1": 3640, "symmetry": "Ag", "area_percent_of_strongest": null, "kinetic_energy_and_motion": "H 94%; stretches O–H"}, {"frequency_cm-1": 3642, "symmetry": "Bg", "area_percent_of_strongest": null, "kinetic_energy_and_motion": "H 94%; stretches O–H"}, {"frequency_cm-1": 3674, "symmetry": "Ag", "area_percent_of_strongest": null, "kinetic_energy_and_motion": "H 94%; stretches O–H"}, {"frequency_cm-1": 3678, "symmetry": "Bg", "area_percent_of_strongest": null, "kinetic_energy_and_motion": "H 94%; stretches O–H"}, {"frequency_cm-1": 3713, "symmetry": "Ag", "area_percent_of_strongest": null, "kinetic_energy_and_motion": "H 94%; stretches O–H"}, {"frequency_cm-1": 3714, "symmetry": "Bg", "area_percent_of_strongest": null, "kinetic_energy_and_motion": "H 94%; stretches O–H"}], "optical_modes_by_where_symmetry_allows_them": {"Raman": "21Ag + 21Bg", "infrared": "23Au + 22Bu"}, "mean_electronic_permittivity_in_PBEsol": null}, "structure": {"cell": {"a": 6.031, "b": 6.395, "c": 10.409, "beta": 124.83}, "sites": [["Ba", "4e", 0.27, 0.0619, 0.7467], ["Mn", "2a", 0, 0, 0], ["O", "4e", 0.1671, 0.0198, 0.2493], ["O", "4e", 0.2226, 0.7205, 0.0379], ["O", "4e", 0.3598, 0.2138, 0.0458], ["H", "4e", 0.3175, 0.5733, 0.8154], ["H", "4e", 0.3157, 0.7109, -0.0127], ["H", "4e", 0.284, 0.174, 0.4697]], "relaxed_in": "r²SCAN+U (U = 1.7 eV on Mn)", "starting_structure": "a measured one from the Crystallography Open Database"}, "ground_state": {"method": "r²SCAN+U", "program": "dft", "energy_above_hull_meV_per_atom": 0, "magnetic_order": "antiferromagnetic"}, "notes_on_the_results": {"notes": ["By the unsettled areas, the line of largest area, at 3640 cm⁻¹ and of symmetry Ag, has an efficiency of 247 × 10⁻⁹ per cm and steradian, and 23% of the area of all the lines. Together, they have 1058 × 10⁻⁹ per cm and steradian.", "The line at 393 cm⁻¹ is 80% as strong as the strongest, so a small error could make them change places.", "In the vibration at 3640 cm⁻¹, with the largest move of an atom taken as 0.1 Å, the first-order changes of length include −0.01 to +0.11 Å for O–H (0.97 Å long).", "For the three strongest lines by the unsettled areas, the sites with at least 15% of the kinetic energy are: H1 (80%) in the Ag line at 3640 cm⁻¹; O2 (57%) and O1 (31%) in the Ag line at 393 cm⁻¹; H2 (90%) in the Ag line at 3713 cm⁻¹. An element's sites are numbered in the structure's order.", "With a least direct gap of only 1.51 eV in PBEsol, the Raman strengths are rough, and in our test a gap of 1.2 eV gave ZnO the wrong strongest line. They grow fast as a gap narrows, so any error in the gap shows in them, and a laser of 2.33 eV that is near the real gap, or above it, gives other strengths, by resonance.", "A separate calculation of its harmonic spectrum, by frozen waves, found no imaginary mode at its own wavevectors."]}, "run_times": {"this_property": ["r²SCAN+U finite-difference Γ-point phonons with their ground state (30 atoms, 36 k-points, spin-polarised): 3.5 min on one H100 GPU.", "PBEsol single point, 2 runs (30 atoms, spin-polarised): 5 s (36 k-points) and 11 s (120 k-points) on 16 vCPUs (AMD EPYC).", "PBEsol DFPT Raman tensors and χ⁽²⁾ with their ground state (30 atoms, 48 k-points, 4×4×4 k-mesh for the field's response in a reduced basis, spin-polarised): 47 min on 16 vCPUs (Intel Xeon).", "PBEsol single point with band energies, 2 runs (30 atoms, 120 k-points, spin-polarised): 32 s (bands at 14 k-points) and 90 s (bands at 110 k-points) on 16 vCPUs (Intel Xeon).", "Together these used 13 vCPU-hours and 3.5 min of an H100."]}}